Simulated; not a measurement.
{"formula": "W10O29", "space_group": "P2/m", "property": "magnetic ground state among collinear orders", "method": {"name": "r²SCAN", "program": "dft", "known_error": "On oxides and halides that come out as metals without a U in our tests, it told rightly whether a magnet has a net moment or is an antiferromagnet in 25 of 44, and gave moments to 32 of 38 that have no magnetic order. Its competing phases and elements may have used any of our builds. Put on one zero, their energies agreed within 0.13 meV per atom in nine of ten, but about one magnetic run in fifty ended in another state."}, "notes": ["The values leave out spin–orbit coupling."], "values": {"magnetic_order": "none", "kind_of_order_is_decided_in_this_method": true, "net_moment_μB_per_formula_unit": 0.0}, "structure": {"cell": {"a": 12.075, "b": 3.776, "c": 23.702, "beta": 94.38}, "sites": [["W", "2m", 0.0167, 0, 0.824], ["W", "2m", 0.1133, 0, 0.329], ["W", "2m", 0.1441, 0, 0.9739], ["W", "2m", 0.1767, 0, 0.6195], ["W", "2m", 0.2345, 0, 0.4856], ["W", "2m", 0.2728, 0, 0.1232], ["W", "2m", 0.308, 0, 0.7735], ["W", "2m", 0.3999, 0, 0.2755], ["W", "2m", 0.4351, 0, 0.9254], ["W", "2m", 0.4748, 0, 0.5683], ["O", "1a", 0, 0, 0], ["O", "1d", 0.5, 0, 0], ["O", "2m", 0.0359, 0, 0.6385], ["O", "2m", 0.0506, 0, 0.2591], ["O", "2m", 0.0827, 0, 0.8956], ["O", "2m", 0.1248, 0, 0.5321], ["O", "2m", 0.1254, 0, 0.1538], ["O", "2m", 0.1626, 0, 0.7909], ["O", "2m", 0.1706, 0, 0.4164], ["O", "2m", 0.2089, 0, 0.0507], ["O", "2m", 0.251, 0, 0.6869], ["O", "2m", 0.2582, 0, 0.3122], ["O", "2m", 0.2915, 0, 0.9486], ["O", "2m", 0.3209, 0, 0.5745], ["O", "2m", 0.3341, 0, 0.2061], ["O", "2m", 0.37, 0, 0.8449], ["O", "2m", 0.4013, 0, 0.4792], ["O", "2m", 0.4171, 0, 0.1029], ["O", "2m", 0.4558, 0, 0.7428], ["O", "2m", 0.4664, 0, 0.3621], ["O", "2n", 0.0193, 0.5, 0.818], ["O", "2n", 0.1127, 0.5, 0.3382], ["O", "2n", 0.1449, 0.5, 0.9733], ["O", "2n", 0.1805, 0.5, 0.6107], ["O", "2n", 0.2534, 0.5, 0.4886], ["O", "2n", 0.2703, 0.5, 0.1282], ["O", "2n", 0.3089, 0.5, 0.7661], ["O", "2n", 0.4009, 0.5, 0.2844], ["O", "2n", 0.4374, 0.5, 0.9226], ["O", "2n", 0.4737, 0.5, 0.562]], "relaxed_in": "r²SCAN", "starting_structure": "a measured one from the Crystallography Open Database"}, "ground_state": {"method": "r²SCAN", "program": "dft", "energy_above_hull_meV_per_atom": 4}, "notes_on_the_results": {"notes": ["In r²SCAN+U the crystal comes out ferromagnetic instead.", "No lower state came from starting with parallel or opposed spins.", "The ground state's Fermi level lies about 0.6 eV above a gap of about 1.2 eV, with 4 electrons between them for every 78 atoms."]}}